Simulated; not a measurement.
{"formula": "Rb5I3Br2", "space_group": "C2/m", "property": "electric field gradients and quadrupole couplings", "method": {"name": "r²SCAN+rVV10", "program": "dft", "known_error": "In our tests on 74 crystals, 83 quadrupole couplings of various elements lay typically 10% from the measured ones, and within 25% four times in five, though small ones can be far off."}, "notes": ["The gradients are for atoms at rest. Vzz is the tensor's principal value of largest size. A coupling is the size of eQVzz/h, for the isotope's tabulated quadrupole moment Q (Stone, IAEA, INDC(NDS)-0833, 2021). A site's number counts its element's sites in the structure's order.", "Spin–orbit coupling is left out, which can move the gradients at and beside I. In our tests it moved some heavy elements' by next to nothing, and Bi's in Bi₂Se₃ by over half.", "The remaining notes are on the crystal's structure and ground state.", "The gap of a halide in r²SCAN+rVV10 is typically 25 to 35% too narrow, by our tests.", "With spin–orbit coupling a gap in r²SCAN+rVV10 is usually too narrow, so it needn't be nearer the real one than the gap without."], "caution": "Some of these results are doubtful; see the notes after them.", "structure": {"cell": {"a": 16.667, "b": 5.039, "c": 12.332, "beta": 119.51}, "sites": [["Rb", "2a", 0, 0, 0], ["Rb", "4i", 0.1955, 0, 0.8162], ["Rb", "4i", 0.4039, 0, 0.6118], ["I", "2c", 0, 0, 0.5], ["I", "4i", 0.2071, 0, 0.2971], ["Br", "4i", 0.4022, 0, 0.0944]], "relaxed_in": "r²SCAN+rVV10", "starting_structure": "a calculated one from the Alexandria database"}, "values": {"sites": {"Rb1": {"Vzz_1e21_V_per_m2": 1.05, "asymmetry": 0.62, "isotope": "87Rb", "quadrupole_coupling_size_MHz": 3.39, "highest_NQR_line_MHz": 1.8}, "Rb2": {"Vzz_1e21_V_per_m2": 0.27, "asymmetry": 0.71, "isotope": "87Rb", "quadrupole_coupling_size_MHz": 0.872, "highest_NQR_line_MHz": 0.471}, "Rb3": {"Vzz_1e21_V_per_m2": -0.49, "asymmetry": 0.26, "isotope": "87Rb", "quadrupole_coupling_size_MHz": 1.59, "highest_NQR_line_MHz": 0.806}, "I1": {"Vzz_1e21_V_per_m2": 3.04, "asymmetry": 0.27, "isotope": "127I", "quadrupole_coupling_size_MHz": 50.6, "highest_NQR_line_MHz": 15.0}, "I2": {"Vzz_1e21_V_per_m2": 1.02, "asymmetry": 0.81, "isotope": "127I", "quadrupole_coupling_size_MHz": 17.0, "highest_NQR_line_MHz": 4.63}, "Br": {"Vzz_1e21_V_per_m2": -1.13, "asymmetry": 0.46, "Vzz_axis": "along c", "isotope": "79Br", "quadrupole_coupling_size_MHz": 8.44, "highest_NQR_line_MHz": 4.37}}}, "ground_state": {"method": "r²SCAN+rVV10", "program": "dft", "energy_above_hull_meV_per_atom": 7, "magnetic_order": "none"}, "notes_on_the_results": {"notes": ["By Löwdin's projections, Br's p orbital along the axis of Vzz holds 1.94 electrons, and the two across it 1.93 each on average. These counts move charge from anions to cations, so they compare only between sites with like neighbours, and to about 0.03 electron. In our tests an imbalance of under 0.2 electron followed the gradient poorly.", "Where the asymmetry is near 1, Vzz's sign and axis say little."]}, "run_times": {"this_property": ["r²SCAN+rVV10 single point with electric field gradients (10 atoms, 108 k-points): 7 s on 16 vCPUs (AMD EPYC).", "r²SCAN+rVV10 single point (10 atoms, 108 k-points): 16 s on 16 vCPUs (Intel Xeon).", "Together these used 6.1 vCPU-minutes."]}}